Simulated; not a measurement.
{"formula": "LuSeCl", "space_group": "Pmmn", "property": "relaxed structure and formation energy", "method": {"name": "r²SCAN+rVV10", "program": "dft", "known_error": "On layered crystals in our tests, it missed measured formation enthalpies by 0.08 eV per atom and volumes by 1.9% on average. Its competing phases and elements may have used any of our builds. Put on one zero, their energies agreed within 0.13 meV per atom in nine of ten, but about one magnetic run in fifty ended in another state."}, "notes": ["The hull is built from a list of measured and predicted phases of these elements, in the same method. Most of those were relaxed by a learned potential and then loosely by DFT, which in a few left the potential's cell as it was.", "Our list of phases has no other structure of this formula, so none was compared.", "The gap in r²SCAN+rVV10 is typically 20 to 30% too narrow, by our tests."], "values": {"formation_energy_eV_per_atom": -2.322, "energy_above_hull_meV_per_atom": 7, "cohesive_energy_eV_per_atom": 5.19, "band_gap_eV": 2.53, "gap_is_direct": false, "least_direct_gap_eV": 2.58, "density_g_per_cm3": 5.94, "volume_Å3_per_atom": 26.97, "magnetic_order": "none", "dimensions_of_bonding": 2, "is_polar": false, "nearest_neighbours_Å": {"Lu–Cl": 2.6, "Lu–Se": 2.77}, "neighbours": {"Lu": "2 Cl at 2.60 Å and 4 Se (2 at 2.77 and 2 at 2.80 Å) [LuCl₂Se₄ octahedron, angles 86 to 98°]", "Se": "4 Lu (2 at 2.77 and 2 at 2.80 Å)", "Cl": "2 Lu at 2.60 Å (98° apart)"}, "shortest_distances_of_other_pairs_Å": {"Lu–Lu": 3.91}, "lowest_mixture_of_other_formulas": [{"formula": "Lu2Se3", "space_group": "Fddd", "share_of_atoms": 0.556, "formation_energy_eV_per_atom": -2.095, "structure_is_from": "the Materials Project"}, {"formula": "LuCl3", "space_group": "R-3", "share_of_atoms": 0.444, "formation_energy_eV_per_atom": -2.621, "structure_is_by_analogy": true}], "energy_above_that_mixture_meV_per_atom": 7}, "structure": {"origin_choice": 2, "cell": {"a": 3.914, "b": 5.509, "c": 7.504}, "sites": [["Lu", "2a", 0.25, 0.25, 0.1505], ["Se", "2b", 0.25, 0.75, 0.1169], ["Cl", "2b", 0.25, 0.75, 0.6215]], "relaxed_in": "r²SCAN+rVV10", "before_relaxation": {"source": "a calculated one, made by putting other elements into a structure from the Materials Project or the Crystallography Open Database and relaxing it with the learned potential PET-OMat", "space_group": "Pmmn", "origin_choice": 2, "cell": {"a": 3.963, "b": 5.551, "c": 8.198}, "sites": [["Lu", "2a", 0.25, 0.25, 0.1389], ["Se", "2b", 0.25, 0.75, 0.1067], ["Cl", "2b", 0.25, 0.75, 0.6532]]}}, "notes_on_the_results": {"notes": ["DFT reaches this structure both by itself and after a learned potential has taken the relaxation's first steps. No distortion of lower symmetry was looked for, except any that an order of spins or orbitals brings, so the crystal may be unstable against one.", "Through its 4 Se and 2 Cl, Lu shares edges with 6 Lu, and corners with 2 Lu (Lu–Se–Lu 170°).", "The strongest bonds, judged by their lengths, form layers, and the shortest contact between those is Se–Cl at 3.79 Å.", "The formation energy is relative to hcp Lu (ferromagnetic in r²SCAN+rVV10, unlike the real metal; the moments lower that metal by about 25 meV per Lu atom), trigonal Se and Cl₂ molecules.", "No moments survive from a start with parallel spins.", "The band gap is indirect, from the zone-boundary point k = (0, 0, 0.5) to a point near k = (0.46, 0, 0). The least direct gap lies at Γ. Here k is in the reciprocal axes of the conventional cell."]}, "run_times": {"relaxation_and_ground_state": ["r²SCAN+rVV10 single point, 2 runs (6 atoms, 48 k-points, spin-polarised): 7 to 15 s each on 4 vCPUs.", "r²SCAN+rVV10 relaxation, 3 runs (6 atoms): from 8 s (36 k-points, 2 steps) to 11 s (48 k-points, 7 steps) on 4 vCPUs, summing to 28 s.", "r²SCAN+rVV10 relaxation (6 atoms, 240 k-points, 2 steps): 6 s on 16 vCPUs (AMD EPYC).", "r²SCAN+rVV10 single point with band energies, 3 runs (6 atoms, 48 k-points): from 5 s (bands at 12 k-points) to 9 s (bands at 87 k-points) on 4 vCPUs (AMD EPYC), summing to 19 s.", "Together these used 6.2 vCPU-minutes."]}}